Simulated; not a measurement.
{"formula": "ZnIn2O4", "space_group": "Fd-3m", "property": "surface energy and band edges", "of": {"face": "(1 1 1)", "terminations": ["In, with Zn at 0.64 Å beneath it as cut", "Zn, with 4 O at 0.69 Å beneath it as cut"]}, "method": {"name": "r²SCAN on a slab", "program": "dft"}, "notes": ["The cut breaks 8.7 In–O (2.18 Å) and 5.8 Zn–O (2.02 Å) bonds per nm², for the two new faces together.", "The slab's two sides differ, so its energy and stress are their means, and any pair of numbers is in the order of the terminations.", "The slab is bare and stoichiometric. A learned potential (PET-OMat) chose its cut.", "The remaining notes are on the crystal's structure and ground state.", "The gap of an oxide of Zn, Cd, In or tetravalent Sn in r²SCAN is often half the real one."], "caution": "Some of these results are doubtful; see the notes after them.", "values": {"mean_surface_energy_J_per_m2": null, "ionisation_energy_eV": null, "electron_affinity_eV": null}, "structure": {"origin_choice": 2, "cell": {"a": 8.925}, "sites": [["Zn", "8a", 0.125, 0.125, 0.125], ["In", "16d", 0.5, 0.5, 0.5], ["O", "32e", 0.256, 0.256, 0.256]], "relaxed_in": "r²SCAN", "starting_structure": "a calculated one from the Materials Project", "slab": {"atoms": 42, "thickness_A": 15.5, "surface_cell": {"a": 6.31, "b": 6.31, "gamma": 120.0}}}, "ground_state": {"method": "r²SCAN", "program": "dft", "energy_above_hull_meV_per_atom": 33, "magnetic_order": "none"}, "notes_on_the_results": {"notes": ["As cut, the slab has an electric field inside, from a polar cut or from charge that passes between its sides, and it wasn't relaxed. Another termination of this face needn't have one. Such a field tilts a slab's levels, and makes its energy depend on its thickness. So its figures are unreliable, and none is given as a value.", "The remaining notes are on the crystal's structure and ground state.", "Learned potentials relaxed some other structures of this formula and put them higher, and DFT didn't calculate them, so one may still be lower."], "on_the_method": {"known_error": "None applies, since it gives no value."}}, "run_times": {"this_property": ["The learned potential PET-OMat, first guess at the structure, which DFT may not use (14 atoms): 19 s on 4 vCPUs (AMD EPYC).", "The learned potential PET-OMat, screening and relaxations of candidate slabs, 3 runs (at most 128 atoms): from 1.9 min (1 face) to 5.1 min (8 faces) on 16 vCPUs, summing to 9.5 min.", "r²SCAN relaxation in a fixed cell (84 atoms, 4 k-points, cell with vacuum, 5 steps): 4 s on one H100 GPU.", "r²SCAN single point, 2 runs: 11 s (28 atoms, 54 k-points) and 67 s (84 atoms, 9 k-points, cell with vacuum) on 4 vCPUs (AMD EPYC).", "r²SCAN relaxation in a fixed cell, 6 runs (cell with vacuum): from 20 s (56 atoms, 6 k-points, 5 steps) to 2.4 min (84 atoms, 24 k-points, 5 steps) on 16 vCPUs (Intel Xeon), summing to 6.9 min.", "r²SCAN single point, 8 runs (cell with vacuum): from 28 s (56 atoms, 8 k-points) to 96 s (84 atoms, 45 k-points) on 16 vCPUs, summing to 6.9 min.", "r²SCAN single point, 6 runs: from 6 s (14 atoms, 80 k-points) to 8.0 min (28 atoms, 585 k-points) on 4 vCPUs, summing to 12 min.", "r²SCAN single point with band energies, 3 runs (cell with vacuum): from 2.5 min (84 atoms, 12 k-points, bands at 16 k-points) to 3.4 min (140 atoms, 9 k-points, bands at 16 k-points) on 16 vCPUs (Intel Xeon), summing to 8.3 min.", "r²SCAN single point with band energies (14 atoms, 4×4×4 k-mesh, bands at 1 k-point): 11 s on 4 vCPUs (Intel Xeon).", "HSE06 single point (14 atoms, 4×4×4 k-mesh): 13 s on 16 vCPUs (AMD EPYC).", "HSE06 single point, 3 runs (cell with vacuum): from 85 s (56 atoms, 4 k-points) to 4.5 min (56 atoms, 8 k-points) on 16 vCPUs (Intel Xeon), summing to 9.2 min.", "Together these used 12 vCPU-hours and 4 s of an H100.", "These runs were for 4 cuts of its faces together."]}}